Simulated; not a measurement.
{"what": "The passage of one F atom through graphene with a six-atom hole (one ring) whose 6 rim atoms are replaced by O.", "series": ["Non-metal atoms through graphene with a six-atom hole (one ring) whose 6 rim atoms are replaced by O (the atom changes)", "F atoms through openings in graphene (the opening changes)"], "method": "Plane-wave PAW DFT in VASP 6.6.1, with Gaussian smearing of 0.05 eV, and a correction of the energy for the cell's dipole. Structures, and every value that names no other method, are from r²SCAN+rVV10 on a shifted 2×2 k-mesh, at its own lattice constant. Structures, paths and vibrations are on quicker settings (450 eV, coarser grids and softer datasets), and the values under energies are single points at 500 eV. At each minimum and top the next lower total moment was tried too. So was the next higher, if the free guest and the empty sheet have that much, if moments were opposed, or if the gap for turning a spin was under 1.2 eV. Where a low-lying state had two or more unpaired electrons on separate atoms, one start with those opposed was tried as well. The values of HSE06+D3(BJ), rev-vdW-DF2, RPBE+D3(0) are single points at those structures, from r²SCAN+rVV10's lowest spin state and any of another total within 0.4 eV, and not their own minima or saddles. D3 is added by the library dftd3, with no three-body term. Each value under energies includes the change that r²SCAN+rVV10 gave on a shifted 4×4 k-mesh. The periodic cell is neutral, with one guest, and the sheet free-standing, with no substrate or field. Spin is collinear, with no spin–orbit coupling. Energies are static, with no zero-point or thermal terms, except where they say so.", "search": "The learned potential PET-MAD-S 1.6 proposed the structures: it dropped the atom on up to ten spots of each face (or of one, where they're alike) and put it at 16 random places in the sheet, all within 3.4 Å of the defect's middle, and relaxed 1 way through, of which 1 had its minima relaxed in DFT. The minima and tops given here were then relaxed in r²SCAN+rVV10, with every atom free and the cell fixed, by our own optimiser. A hop's images were roughly relaxed across it, each with a spring to its proposed place, and its saddle was then converged with no spring. A saddle's order was tested only in the guest's own vibrations. The atom was also dropped into the widest channel in r²SCAN+rVV10 itself, and straight over the potential's best landing if that lay within the sheet and no other drop had reached it. The potential disfavours an unbonded atom, so DFT also tried it in the widest straight channel, which promised no lower way. The path is the lowest over all those hops, which may be joined through copies by symmetry. Hops that looked far lower than the highest weren't climbed. No path was tried on which the atom stays behind in place of one of the sheet's, or carries one away, so a lower route may exist.", "lab_check": "This kind missed its only measured barrier: r²SCAN+rVV10 gives 4.2 eV for H through flat graphene, four times the 1.0 eV that one lab infers for it (Sun et al., arXiv:1912.09220), perhaps of another process. H's binding to graphene is within 3% of a value inferred from its lifetime on graphite, and Si's bond in graphene's vacancy within 4% of its imaged length. Six of seven observed sites or moments are right. The exception is H on h-BN, which is seen on B in a thin film, and here rests unbonded. Nothing is checked for the chalcogenides, or for a barrier at a defect.", "known_errors": "The search can miss a lower path or minimum. Two random cases that were searched again, harder and from another seed, gave the same within 1 meV, which is too few to say how often. The cell's size is still untested for atoms. The other functionals are at the main one's lattice constant, so part of their spread is strain. In graphene and h-BN, RPBE gains about 0.8 eV for each Å by which the sheet's bonds lengthen in all, which can be most of a low barrier, and rev-vdW-DF2 a third of that. ", "definitions": "A minimum counts if the guest has pulled none of the sheet's atoms from its place and lies within 4.2 Å of the defect's axis, or else only where no other was found. A landing is the lowest such one that an atom dropped from that side relaxed into, which can lie within the sheet, or any lower one on the paths at over 0.5 Å from the middle on that side, if the way from there has the same top. A barrier is the path's top over that landing, so it leaves out the energy to get away again afterwards. The binding energy is the free atom's and the empty sheet's, less that of the deepest minimum that counts, which needn't lie on the path. A height is over the sheet's middle plane, as that lies about the atom. ", "doubts": ["Some of these results are doubtful; see the notes after them."], "empty_sheet": {"cell": "C60O6", "lattice_constant_A": 2.456, "faces_are_alike": true, "widest_straight_channel_radius_to_the_nuclei_A": 2.82, "buckling_A": 0.0, "cell_moment_muB": 0, "about": "It was relaxed from the lowest form that an earlier search, in our DFT code, had found from starts near the plain cut. One whose atoms have hopped to other sites could be lower.", "largest_move_as_the_opening_relaxed_A": 0.04}, "free_atom_moment_muB": {"r²SCAN+rVV10": 1.0, "HSE06+D3(BJ)": 1.0, "rev-vdW-DF2": 1.0, "RPBE+D3(0)": 1.0}, "energies": {"barrier_from_above_eV": {"r²SCAN+rVV10": 1.79, "HSE06+D3(BJ)": 2.0, "rev-vdW-DF2": 1.64, "RPBE+D3(0)": 1.44}, "binding_energy_eV": {"r²SCAN+rVV10": 2.41, "HSE06+D3(BJ)": 2.2, "rev-vdW-DF2": 2.63, "RPBE+D3(0)": 2.27}, "top_over_the_free_atom_eV": {"r²SCAN+rVV10": -0.62, "HSE06+D3(BJ)": -0.2, "rev-vdW-DF2": -0.98, "RPBE+D3(0)": -0.83}, "deepest_minimum_over_half_a_molecule_of_F₂_eV": {"r²SCAN+rVV10": -1.57, "HSE06+D3(BJ)": -1.44, "rev-vdW-DF2": -1.45, "RPBE+D3(0)": -1.3}, "top_over_half_a_molecule_of_F₂_eV": {"r²SCAN+rVV10": 0.22, "HSE06+D3(BJ)": 0.56, "rev-vdW-DF2": 0.2, "RPBE+D3(0)": 0.15}, "deepest_minimum_over_an_adatom_on_the_perfect_sheet_eV": {"r²SCAN+rVV10": -0.89, "HSE06+D3(BJ)": -0.96, "rev-vdW-DF2": -0.73, "RPBE+D3(0)": -0.74}, "top_over_an_adatom_on_the_perfect_sheet_eV": {"r²SCAN+rVV10": 0.89, "HSE06+D3(BJ)": 1.04, "rev-vdW-DF2": 0.91, "RPBE+D3(0)": 0.71}}, "agreement": {"barrier_from_above": "The 4 functionals span 0.56 eV (31% of r²SCAN+rVV10's value), and agree on the sign.", "binding_energy": "The 4 functionals span 0.43 eV (18% of r²SCAN+rVV10's value), and agree on the sign.", "top_over_the_free_atom": "The 4 functionals span 0.78 eV (126% of r²SCAN+rVV10's value), and agree on the sign."}, "with_tighter_settings": {"about": "r²SCAN+rVV10's energies over the free guest and the empty sheet, in eV, repeated at 600 eV with a finer grid and most metals' harder datasets, both without the finer k-mesh.", "landing_from_above": {"usual": -2.408, "tighter": -2.41}, "landing_from_below": {"usual": -2.408, "tighter": -2.41}, "top_of_the_path": {"usual": -0.618, "tighter": -0.618}}, "the_guest's_vibrations_per_cm": {"about": "Harmonic, and negative where imaginary. The sheet is held still, so the top's lowest, which is taken as the one along the path, can be real. Those under about 100, or 200 for H, are within the noise.", "at_the_landing_from_above": [250, 281, 539], "at_the_top": [55, 153, 179]}, "what_zero_point_energy_would_add_to_the_barrier_eV": -0.05, "rates": {"about": "Passages a second of an atom at the upper landing, by harmonic transition-state theory with no tunnelling: the prefactor times exp(−barrier/kT). The prefactor has only the guest's own vibrations and zero-point energy, with the sheet held still and soft or imaginary modes taken as at least 50 cm⁻¹, so it's rough, by a factor of ten or more. It leaves out getting away on the far side, and the atom's leaving, pairing or etching the sheet by easier ways.", "at_25_C": {"log10_of_the_prefactor_per_s": 13.8, "log10_of_the_rate_per_s": {"r²SCAN+rVV10": -16.5, "HSE06+D3(BJ)": -20.0, "rev-vdW-DF2": -14.0, "RPBE+D3(0)": -10.6}, "spread_in_decades": 9.5}, "at_400_C": {"log10_of_the_prefactor_per_s": 13.6, "log10_of_the_rate_per_s": {"r²SCAN+rVV10": 0.2, "HSE06+D3(BJ)": -1.3, "rev-vdW-DF2": 1.4, "RPBE+D3(0)": 2.9}, "spread_in_decades": 4.2}}, "landing_from_above": {"height_A": 1.71, "nearest_neighbours_A": {"C": [1.45]}, "moment_in_the_guest's_paw_sphere_muB": 0.04, "guest_bader_charge_e": -0.61, "largest_move_of_a_sheet_atom_A": 0.39, "cell_moment_muB": {"r²SCAN+rVV10": 1.0, "HSE06+D3(BJ)": 1.0, "rev-vdW-DF2": 1.0, "RPBE+D3(0)": 1.0}}, "top_of_the_path": {"height_A": 0.0, "nearest_neighbours_A": {"O": [2.81, 2.82, 2.84, 2.84, 2.85, 2.85]}, "moment_in_the_guest's_paw_sphere_muB": 0.48, "guest_bader_charge_e": -0.43, "largest_move_of_a_sheet_atom_A": 0.01, "cell_moment_muB": {"r²SCAN+rVV10": 0.19, "HSE06+D3(BJ)": 0.39, "rev-vdW-DF2": 0.57, "RPBE+D3(0)": 0.54}, "about_the_moments": "On the finer k-mesh r²SCAN+rVV10 gives the cell 0.56 μB, so these moments come partly from the coarser one.", "energy_of_deforming_the_sheet_alone_eV": 0.01}, "held_in_the_widest_channel": {"about": "In r²SCAN+rVV10 on the quicker settings, with the atom held at the height at which that is narrowest, and all else roughly relaxed on a spring. It needn't be a minimum or a saddle.", "over_the_free_atom_eV": -0.56}, "path": {"about": "From above to below, in r²SCAN+rVV10 on the quicker settings and the coarser mesh. Energies count from the landing from above, and the images' include the smearing's entropy. Images are only roughly relaxed, on springs, and can lie a few per cent over a saddle. Of two humps in a hop that mirror each other only one was climbed.", "steps": [{"minimum_eV": 0.0, "height_A": 1.71, "nearest_neighbours_A": {"C": [1.45]}}, {"hop": "climbed", "top_eV": 1.8, "images_height_A": [1.71, 1.67, 1.87, 1.98, 1.84, 1.6, 1.27, 0.8, 0.0, -0.85, -1.29, -1.59, -1.84, -1.95, -1.86, -1.66, -1.71], "images_eV": [0.0, 0.26, 1.06, 1.37, 1.5, 1.57, 1.64, 1.7, 1.78, 1.69, 1.63, 1.57, 1.49, 1.37, 1.06, 0.25, 0.0], "images_cell_moment_muB": [1.0, 1.0, 1.0, 1.0, 1.0, 1.0, 1.0, 1.0, 0.9, 0.9, 1.0, 1.0, 1.0, 1.0, 1.0, 1.0, 1.0]}, {"minimum_eV": 0.0, "height_A": -1.71, "nearest_neighbours_A": {"C": [1.45]}}], "crosses_this_far_from_the_axis_A": 0.0}, "structures": {"about": "Cartesian positions in Å, from r²SCAN+rVV10, of the guest and then of 24 of the sheet's atoms about its way.", "cell": [[14.737, 0.0, 0.0], [-7.368, 12.762, 0.0], [0.0, 0.0, 14.0]], "empty": ["C -1.21 3.51 0.00", "O 0.00 2.82 0.00", "C 2.43 -2.81 0.00", "C 3.66 -3.53 0.00", "O 2.45 -1.41 0.00", "O 2.45 1.41 0.00", "C 3.65 0.70 0.00", "C 1.21 3.51 0.00", "C 2.43 2.81 0.00", "C 3.65 -0.70 0.00", "C -3.66 -3.53 0.00", "C -4.89 -1.40 0.00", "C -4.89 1.40 0.00", "C -3.65 0.70 0.00", "C -1.23 -4.94 0.00", "C -2.43 -2.81 0.00", "C -1.21 -3.51 0.00", "C -3.65 -0.70 0.00", "O -2.45 -1.41 0.00", "O -2.45 1.41 0.00", "C -2.43 2.81 0.00", "C 1.23 -4.94 0.00", "O 0.00 -2.82 0.00", "C 1.21 -3.51 0.00"], "landing_from_above": ["F -2.40 -2.56 1.83", "C -1.21 3.51 -0.04", "O 0.00 2.82 -0.04", "C 2.44 -2.80 0.01", "C 3.66 -3.53 -0.01", "O 2.45 -1.41 0.01", "O 2.45 1.42 -0.01", "C 3.64 0.71 0.00", "C 1.21 3.51 -0.02", "C 2.43 2.81 -0.01", "C 3.65 -0.70 0.01", "C -3.69 -3.54 0.11", "C -4.89 -1.40 0.03", "C -4.89 1.40 -0.03", "C -3.65 0.70 -0.04", "C -1.22 -4.93 0.02", "C -2.44 -2.75 0.39", "C -1.18 -3.53 0.06", "C -3.65 -0.71 -0.02", "O -2.46 -1.43 -0.13", "O -2.45 1.41 -0.06", "C -2.43 2.80 -0.05", "C 1.23 -4.94 0.00", "O 0.01 -2.84 0.07", "C 1.22 -3.51 0.02"], "top_of_the_path": ["F -0.01 -0.01 0.00", "C -1.21 3.51 0.00", "O 0.00 2.83 0.00", "C 2.44 -2.80 -0.01", "C 3.66 -3.53 0.00", "O 2.46 -1.42 0.00", "O 2.45 1.42 0.00", "C 3.64 0.71 0.00", "C 1.21 3.51 0.01", "C 2.43 2.80 0.01", "C 3.64 -0.71 0.00", "C -3.66 -3.53 0.00", "C -4.89 -1.40 0.00", "C -4.89 1.40 0.00", "C -3.64 0.71 0.00", "C -1.23 -4.94 0.00", "C -2.43 -2.80 0.00", "C -1.21 -3.51 0.00", "C -3.64 -0.71 0.00", "O -2.45 -1.42 0.00", "O -2.46 1.42 0.00", "C -2.43 2.80 0.00", "C 1.23 -4.93 0.00", "O 0.00 -2.83 -0.01", "C 1.21 -3.51 -0.01"]}, "notes_on_the_results": {"doubts": ["At the top of the path the final single point has a moment of 0.2 μB, and the search had 0.9, so the structure may not be that state's own."]}, "run_times": ["r²SCAN+rVV10 relaxations of the perfect sheet's unit in VASP, at eight lattice constants (2 atoms): 292 s on 8 vCPUs (AMD EPYC).", "r²SCAN+rVV10 relaxation in VASP, with any trials of other spin states, 5 runs (66 to 67 atoms): 544 to 9,618 s each on 16 vCPUs (AMD EPYC).", "a search for resting places and paths, by the learned potential PET-MAD-S 1.6 (67 atoms): 294 s on 8 vCPUs (AMD EPYC).", "r²SCAN+rVV10 relaxation of one image across its path, in VASP, 17 runs (67 atoms): 847 to 10,644 s each on 16 vCPUs (AMD EPYC, Intel Xeon).", "r²SCAN+rVV10 search for a saddle in VASP, with the guest's vibrations and any trials of other spin states there (67 atoms): 17,772 s on 16 vCPUs (AMD EPYC).", "single points in VASP, with any trials of other spin states, by r²SCAN+rVV10, rev-vdW-DF2, RPBE+D3(0), 3 runs (66 to 67 atoms): 2,959 to 48,143 s each on 16 vCPUs (AMD EPYC).", "single points in VASP, with any trials of other spin states, by r²SCAN+rVV10, HSE06+D3(BJ), 3 runs (66 to 67 atoms): 1,606 to 13,320 s each on 32 vCPUs (AMD EPYC, Intel Xeon).", "single points in VASP, with any trials of other spin states, by r²SCAN+rVV10, 5 runs (1 to 67 atoms): 132 to 6,301 s each on 32 vCPUs (AMD EPYC, Intel Xeon).", "single points in VASP, with any trials of other spin states, by r²SCAN+rVV10 (66 atoms): 487 s on 16 vCPUs (AMD EPYC).", "the guest's vibrations by finite differences, in r²SCAN+rVV10, in VASP (67 atoms): 958 s on 16 vCPUs (AMD EPYC).", "single points in VASP, with any trials of other spin states, by r²SCAN+rVV10, rev-vdW-DF2, RPBE+D3(0), 2 runs (1 to 2 atoms): 195 to 366 s each on 8 vCPUs (AMD EPYC).", "single points in VASP, with any trials of other spin states, by r²SCAN+rVV10, HSE06+D3(BJ), 2 runs (1 to 2 atoms): 161 to 342 s each on 8 vCPUs (AMD EPYC).", "single points in VASP, with any trials of other spin states, by r²SCAN+rVV10 (1 atoms): 207 s on 8 vCPUs (AMD EPYC).", "r²SCAN+rVV10 relaxation in VASP, with any trials of other spin states (2 atoms): 161 s on 8 vCPUs (Intel Xeon)."]}